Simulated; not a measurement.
{"series": "adsorption of a growth species, as the top layers change (reaction: GaCH₃(g) → GaCH₃*; crystal: Si; face: (001)-2×1; cover: none)", "what_changes": "the top layers", "about": "These values are gathered from the members' own records, and the series may have further members that aren't given here. A pair of members is compared in the methods that have both. The methods disagree on it if two put it in opposite orders, each by more than any stated margin, and it's otherwise too close to tell if one is within that margin. Signs are counted likewise. A percentage is null where the mean size is within the margin. Agreement between methods doesn't show that they're right.", "quantities": [{"quantity": "the adsorption energy, in eV", "methods_and_checks": ["Plane-wave PAW DFT on slabs in VASP 6.6.1, with no zero-point terms. A learned potential proposed the structures, r²SCAN+rVV10 converged them, and any other method is a single point on those. This sort of step hasn't been checked against measurements. Where 17 of our saddles' energies from the gas were set against experiments, mostly for small molecules on silicon and metals, r²SCAN+rVV10 was off by 0.38 eV on average (70% of their mean size), and too low in 16. On the same structures the error was 0.30 eV (55%) in rev-vdW-DF2, 0.28 eV (51%) in RPBE. These checks, and any counts of repeated searches, are from calculations in our DFT code, another code. On our DFT code's structures for 81 cases, VASP's barriers and energies differed from that code's by a mean 0.016 eV in r²SCAN+rVV10 (1.4% of their mean size), by 0.009 eV or less in HSE06-D3(BJ) and RPBE (under 1%), and by 0.031 eV in rev-vdW-DF2 (3%). In the 38 quickest of 64 cases that were repeated whole, r²SCAN+rVV10's values differed by a median 0.013 eV (1%). But three of those searches ended with another path or site, and had values up to fourfold, or 1.5 eV, apart. RPBE has no dispersion term, so can put a state that dispersion binds, as it does a large adsorbed molecule, far too high. The methods' agreement is therefore also counted without it."], "members": [{"member": "with its top layer of As", "note": "Its own record lists a doubt. It opens a bond of the surface's as it binds.", "r²SCAN+rVV10": -2.36, "HSE06-D3(BJ)": -2.38, "rev-vdW-DF2": -1.94, "RPBE": -1.34}, {"member": "with its top layer of Ge", "r²SCAN+rVV10": -2.3, "HSE06-D3(BJ)": -2.23, "rev-vdW-DF2": -1.91, "RPBE": -1.29}], "agreement": {"margin": 0.03, "all methods but RPBE": {"on_each_member's_sign": {"agree": 2, "disagree": 0}, "on_each_pair's_order": {"agree": 0, "disagree": 0, "too_close_to_tell": 1}}, "all methods": {"on_each_member's_sign": {"agree": 2, "disagree": 0}, "on_each_pair's_order": {"agree": 0, "disagree": 0, "too_close_to_tell": 1}}, "HSE06-D3(BJ) against r²SCAN+rVV10": {"on_each_member's_sign": {"agree": 2, "disagree": 0}, "on_each_pair's_order": {"agree": 1, "disagree": 0}, "mean_difference": 0.025, "mean_absolute_difference_as_percent_of_the_mean_size": 1.9, "mean_absolute_difference_in_changes_between_members_as_percent_of_their_mean_size": 150.0}, "rev-vdW-DF2 against r²SCAN+rVV10": {"on_each_member's_sign": {"agree": 2, "disagree": 0}, "on_each_pair's_order": {"agree": 0, "disagree": 0, "too_close_to_tell": 1}, "mean_difference": 0.405, "mean_absolute_difference_as_percent_of_the_mean_size": 17.4, "mean_absolute_difference_in_changes_between_members_as_percent_of_their_mean_size": 50.0}, "RPBE against r²SCAN+rVV10": {"on_each_member's_sign": {"agree": 2, "disagree": 0}, "on_each_pair's_order": {"agree": 1, "disagree": 0}, "mean_difference": 1.01, "mean_absolute_difference_as_percent_of_the_mean_size": 43.6, "mean_absolute_difference_in_changes_between_members_as_percent_of_their_mean_size": 16.7}}}]}